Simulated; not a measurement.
{"formula": "Ca3As2", "space_group": "P-3m1", "property": "relaxed structure and formation energy", "method": {"name": "r²SCAN+rVV10", "program": "dft", "known_error": "On compounds with a large volume per atom in our tests, it missed measured formation enthalpies by 0.06 eV per atom and volumes by 1.7% on average. Its competing phases and elements may have used any of our builds. Put on one zero, their energies agreed within 0.13 meV per atom in nine of ten, but about one magnetic run in fifty ended in another state."}, "notes": ["A learned potential took the relaxation's first steps, and DFT finished it. No distortion of lower symmetry was looked for, except any that an order of spins or orbitals brings, so the crystal may be unstable against one.", "The hull is built from a list of measured and predicted phases of these elements, in the same method. Most of those were relaxed by a learned potential and then loosely by DFT, which in a few left the potential's cell as it was.", "A label such as Ca1 counts that element's sites, in the structure's order.", "The formation energy is relative to fcc Ca and grey As.", "The gap in r²SCAN+rVV10 is typically 20 to 30% too narrow, by our tests."], "structure": {"cell": {"a": 4.787, "c": 7.043}, "sites": [["Ca", "1a", 0, 0, 0], ["Ca", "2d", "1/3", "2/3", 0.3379], ["As", "2d", "1/3", "2/3", 0.7732]], "relaxed_in": "r²SCAN+rVV10", "before_relaxation": {"source": "a calculated one from the Alexandria database", "space_group": "P-3m1", "cell": {"a": 4.817, "c": 7.149}, "sites": [["Ca", "1a", 0, 0, 0], ["Ca", "2d", "1/3", "2/3", 0.339], ["As", "2d", "1/3", "2/3", 0.7734]]}}, "values": {"formation_energy_eV_per_atom": -1.36, "energy_above_hull_meV_per_atom": 22, "cohesive_energy_eV_per_atom": 3.91, "band_gap_eV": 1.47, "gap_is_direct": false, "least_direct_gap_eV": 2.0, "density_g_per_cm3": 3.21, "volume_Å3_per_atom": 27.96, "magnetic_order": "none", "dimensions_of_bonding": 3, "is_polar": false, "nearest_neighbours_Å": {"Ca–As": 2.87}, "neighbours": {"Ca1": "6 As at 3.19 Å [CaAs₆ octahedron, angles 83 to 97°]", "Ca2": "4 As (3 at 2.87 and 1 at 3.07 Å) [CaAs₄ tetrahedron, angles 106 to 113°]", "As": "7 Ca (3 at 2.87, 1 at 3.07 and 3 at 3.19 Å)"}, "shortest_distances_of_other_pairs_Å": {"Ca–Ca": 3.58}, "lowest_mixture_of_other_formulas": [{"formula": "Ca5As3", "space_group": "P6_3/mcm", "share_of_atoms": 0.533, "formation_energy_eV_per_atom": -1.325, "structure_is_from": "the Materials Project"}, {"formula": "Ca4As3", "space_group": "Pbam", "share_of_atoms": 0.467, "formation_energy_eV_per_atom": -1.383, "structure_is_from": "the Materials Project"}], "energy_above_that_mixture_meV_per_atom": -9}, "measured": ["Measured on Ca3As2 (phase not stated): density 3.031 g/cm³ (298 K)."], "notes_on_the_results": {"notes": ["Through its 6 As, Ca1 shares edges with 12 Ca, and corners with 12 Ca (Ca–As–Ca 120 to 166°). Through its 4 As, Ca2 shares edges with 6 Ca, and corners with 12 Ca (Ca–As–Ca 113 to 166°).", "The crystal lies 22 meV per atom above another structure of this formula, one from our own calculations in space group Pnma. That structure has a formation energy of −1.382 eV per atom and 26.6 Å³ per atom, and is listed with 20 atoms in its primitive cell. On its own mesh of k-points, that structure's gap is 1.4 eV in r²SCAN+rVV10.", "No moments survive from a start with parallel spins.", "The band gap is indirect, from Γ to K. The least direct gap lies at Γ."]}, "run_times": {"relaxation_and_ground_state": ["The learned potential PET-MAD, first guess at the structure, which DFT may not use (5 atoms): 9 s on 4 vCPUs (AMD EPYC).", "r²SCAN+rVV10 single point, 2 runs (5 atoms): 6 s (288 k-points) and 7 s (100 k-points, spin-polarised) on 4 vCPUs (AMD EPYC).", "r²SCAN+rVV10 relaxation (5 atoms, 100 k-points, 6 steps): 11 s on 4 vCPUs (AMD EPYC).", "r²SCAN+rVV10 single point with band energies, 2 runs (5 atoms, 100 k-points): 7 s (bands at 7 k-points) and 13 s (bands at 69 k-points) on 4 vCPUs (AMD EPYC).", "Together these used 3.5 vCPU-minutes."]}}